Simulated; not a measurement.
{"formula": "HfTiF6", "space_group": "R-3m", "property": "surface energy and band edges", "of": {"face": "(0 1 -1 2)", "termination": "F, with HfTiF4 at 2.00 Å beneath it as cut"}, "method": {"name": "r²SCAN+U (U = 1.4 eV on Ti) on a slab", "program": "dft", "known_error": "Magnets with a gap are untested, and on ten faces of other crystals ionisation energies were on average 0.8 eV too low in r²SCAN and 0.4 eV off in HSE06, and up to 1.7 and 1.1 too low. No slab in those tests had a U."}, "notes": ["The slab was started in the crystal's magnetic order, and no other was tried at the face.", "The band edges are the crystal's own, and leave out the face's states in the gap.", "The moments are sizes, for each element's outermost atoms, however deep those lie. Each is within a sphere whose radius is about 0.4 of its atom's shortest bond, so a change in that bond at the face changes the value by that alone.", "The cut parts a slightly buckled plane of atoms, and a face that ends in the whole plane can have very different values.", "The cut breaks 5.9 Ti–F (2.12 Å) bonds per nm², for the two new faces together.", "The slab is bare and stoichiometric. A learned potential (PET-OMat) chose its cut and starting positions, from which r²SCAN+U relaxed it, with its middle held. A reconstruction may have been missed.", "The values leave out spin–orbit coupling.", "The remaining notes are on the crystal's structure and ground state.", "In our tests on five chlorides and bromides, the gap in r²SCAN with a U was up to 1.5 eV too narrow. We have tested no fluoride, whose gap may be several eV too narrow.", "r²SCAN+U can choose the wrong magnetic order, or give one to a crystal that really has none.", "With a U, an order of the d orbitals can distort a crystal far more than it really does."], "caution": "Some of these results are doubtful; see the notes after them.", "structure": {"cell": {"a": 5.86, "c": 14.165}, "sites": [["Hf", "3a", 0, 0, 0], ["Ti", "3b", 0, 0, 0.5], ["F", "18h", 0.1611, 0.8389, 0.0815]], "relaxed_in": "r²SCAN+U (U = 1.4 eV on Ti)", "starting_structure": "a calculated one from the Materials Cloud three-dimensional crystals database, as copied in the data set Massive Atomic Diversity", "slab": {"atoms": 80, "thickness_A": 20.6, "surface_cell": {"a": 5.81, "b": 11.72, "gamma": 90.0}}}, "values": {"surface_energy_J_per_m2": 0.4, "ionisation_energy_eV": 4.21, "electron_affinity_eV": 2.32, "gap_at_face_eV": 1.52, "empty_surface_states_below_conduction_bottom_eV": 0.37, "tensile_surface_stress_averaged_over_directions_N_per_m": 0.6, "outer_atoms_move_out_from_slab_middle_A": {"F": -0.02}, "moment_within_spheres_of_topmost_atoms_μB": {"Ti": 1.39}, "their_moment_within_spheres_in_the_crystal_μB": {"Ti": 1.41}}, "ground_state": {"method": "r²SCAN+U", "program": "dft", "energy_above_hull_meV_per_atom": 33, "magnetic_order": "antiferromagnetic"}, "notes_on_the_results": {"notes": ["A calculation of the band edges in HSE06 failed.", "In the slab's middle, the orbitals that have a U started from the crystal's own filling. Near its faces they went on from a thinner slab's, which had started from that too. The free atoms were slightly shaken. Some or all of the outer Ti ions ended in another filling than the crystal's. The outer ions' other fillings weren't searched, and one may lie lower.", "The remaining notes are on the crystal's structure and ground state.", "The crystal's structure is within 0.1 Å of space group Fm-3m.", "The crystal's relaxation began in space group Fm-3m with 8 atoms in the primitive cell, and didn't keep that symmetry."]}, "run_times": {"this_property": ["The learned potential PET-OMat, first guess at the structure, which DFT may not use (16 atoms): 13 s on 4 vCPUs (AMD EPYC).", "The learned potential PET-OMat, screening and relaxations of candidate slabs, 3 runs (at most 96 atoms): from 74 s (1 face) to 8.4 min (13 faces) on 16 vCPUs (Intel Xeon), summing to 12 min.", "r²SCAN+U relaxation in a fixed cell, 7 runs (spin-polarised): from 18 s (16 atoms, 48 k-points, 5 steps) to 25 min (96 atoms, 4 k-points, cell with vacuum, 25 steps) on 16 vCPUs, summing to 50 min.", "r²SCAN+U single point, 3 runs (16 atoms, spin-polarised): from 23 s (36 k-points) to 25 s (56 k-points) on 4 vCPUs (AMD EPYC), summing to 73 s.", "r²SCAN+U single point, 5 runs (spin-polarised, cell with vacuum): from 38 s (48 atoms, 8 k-points) to 3.9 min (96 atoms, 4 k-points) on 16 vCPUs, summing to 7.7 min.", "r²SCAN+U single point with band energies (80 atoms, 8 k-points, bands at 22 k-points, spin-polarised, cell with vacuum): 5.6 min on 16 vCPUs (Intel Xeon).", "r²SCAN+U single point with band energies (16 atoms, 24 k-points, bands at 1 k-point, spin-polarised): 14 s on 4 vCPUs (AMD EPYC).", "HSE06 single point with band energies (16 atoms, 24 k-points, bands at 2 k-points, spin-polarised): 79 s on 16 vCPUs (Intel Xeon).", "HSE06 single point, with its SCF unconverged (48 atoms, 6 k-points, spin-polarised, cell with vacuum): 23 min on 16 vCPUs (Intel Xeon).", "HSE06 single point, unfinished (48 atoms, 6 k-points, spin-polarised, cell with vacuum): 20 h on 16 vCPUs (Intel Xeon).", "Together these used 347 vCPU-hours.", "These runs were for 3 cuts of its faces together."]}}